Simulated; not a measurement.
{"title": "On α-AlF₃(11-20), one Al atom takes 3 Cl in exchange for the surface's halide", "sort": "ligand exchange", "process": "A model of a step in thermal atomic layer etching. Materials and reagents are varied systematically, so this pair needn't be a known or workable etch.", "surface": "α-AlF₃(11-20). The reacting atom is one of the top Al atoms, chosen for its low coordination. It starts with 5 F as neighbours, of which 1 F is terminal.", "notation": "Each energy is that of its equation's right side less the left, so it's negative where energy is released. What isn't in square brackets is a gas.", "series": [{"series": "On fluorides and fluorinated surfaces, a metal atom takes 3 Cl in exchange for the surface's halide", "what_changes": "the surface", "here": "α-AlF₃(11-20)"}, {"series": "On surfaces of AlF₃, a metal atom takes 3 Cl in exchange for the surface's halide", "what_changes": "the face or the site", "here": "α-AlF₃(11-20)"}, {"series": "On α-AlF₃(11-20), one Al atom takes 3 of an anionic ligand in exchange for the surface's halide", "what_changes": "the ligand", "here": "Cl"}, {"series": "On α-AlF₃(11-20), one Al atom takes one Cl after another", "what_changes": "their number", "here": 3}, {"series": "On fluorides and fluorinated surfaces, a metal atom takes as many Cl as its valence", "what_changes": "the surface", "here": "α-AlF₃(11-20)"}], "method": {"slab": "The slab was cut from the crystal, at r²SCAN+rVV10's lattice, as a stoichiometric and nonpolar one whose ending the learned potential PET-MAD chose. Both its sides were relaxed in r²SCAN+rVV10 before its lowest atoms were held. For this record DFT relaxed all but the 20 held atoms of the slab's 128 (Al₃₂F₉₆), in a periodic cell of 11.85 by 12.49 Å at 69° (1.39 nm²) that is 30 Å high.", "dft": "Plane-wave PAW DFT in our DFT code, with a cutoff of 570 eV (around which the plane waves fade out), the Γ point alone, Gaussian smearing of 0.02 eV and a dipole correction. Each gas is one molecule in a box, at the same cutoff. Structures were converged on r²SCAN+rVV10's own forces, to 0.03 eV/Å unless a doubt says otherwise, by our optimiser, in which a learned potential only chooses the next point. Each energy is then a single point with a search for lower electronic states, magnetic ones included. The values in HSE06-D3(BJ), rev-vdW-DF2, RPBE and ωB97M-V are such single points on r²SCAN+rVV10's structures, and not those methods' own minima or saddles. RPBE has no dispersion term, so can put a state that dispersion binds, as it does a large adsorbed molecule, far too high.", "search": "Each changed surface was searched with the potential PET-MAD-S 1.6, learned from r²SCAN without spin, with D3(BJ) added, in 432 to 480 relaxations from random starts, short hot dynamics, ligands placed anew and hops of anions. Only forms in which every ligand is whole and bonded to the reacting atom, and no other metal atom has moved by over 1.6 Å, were counted. Those counts include a deeper search, from new starts and with more moves of anions, for the surface with 2 Cl on its Al atom and 2 F fewer, the surface with 3 Cl on its Al atom and 3 F fewer and the surface without its Al atom and 3 F. The vacancy was also searched without the limit on moves. Molecules' shapes and spins were searched with the learned potential OrbMol-v2. DFT relaxed the lowest one or few of each, and its own lowest is given. A lower form may exist.", "crystal": "The bulk crystal is AlF₃ in the space group R-3c, relaxed in r²SCAN+rVV10, with a 5×5×5 mesh of k-points."}, "known_errors": ["This sort missed our check against the temperatures at which chlorosilanes and TiCl₄ begin to etch fluoride powders, which tests only an order. Over 17 cases, the energy of an atom's whole removal from one flat face in r²SCAN+rVV10 put 28 of 38 like pairs (74%) in the measured order, where the mark was 75% and chance gives 50%. Those cases rest on seven slabs, and no other ligand or sort of surface was tested.", "A search with twice the effort and another seed led DFT to a form of one of the changed surfaces over 0.1 eV lower in 11 of 46 repeated cases (by up to 1.33 eV). Those repeats were made without any deeper search. On halides, slabs with 1.5 to 2.1 times the atoms changed 12 cases' energies by 0.076 eV on average (2.1% of their mean size), and by at most 0.22. VASP, on the same structures and where it found the same total moments, changed 26 cases' energies by 0.035 eV on average (1.3% of their mean size), and by at most 0.18. A finer k-mesh changed 24 cases' energies by 0.007 eV on average (0.2% of their mean size), and by at most 0.08.", "With two or more ligands on the atom, one search alone can miss a far lower form. ", "Molecules and crystals passed our check of the changes between like cases, against measured or tabulated enthalpies, which include the vibrations that these energies lack. r²SCAN+rVV10's mean errors, with their shares of the enthalpies' mean size, were 0.17 eV (5%) for 19 sublimations of halides, 0.10 eV (9%) for 13 gaseous dimers and adducts, 0.31 eV (33%) for 9 gas reactions that each exchange two to four F for Cl (half of it from InF₃ alone) and 0.33 eV (35%) for 4 reactions that form gaseous acetylacetonates. In the first two groups its values mostly lie above the enthalpies. On r²SCAN+rVV10's structures the four shares were 4, 8, 50 and 52% in HSE06-D3(BJ); 11, 10, 39 and 46% in rev-vdW-DF2; 43, 42, 41 and 53% in RPBE; 4, 5, 35 and 24% in ωB97M-V.", "Energies are electronic ones, extrapolated to no smearing, with no zero-point, thermal or entropy terms and no spin–orbit coupling. They hold for this slab and coverage, and the slab's size wasn't varied for this case.", "These are differences between minima. No barrier was calculated, nor any decomposition of the ligands, and each gas is the one written molecule, though some would condense or form larger ones."], "values": [{"quantity": "energy to take up the last ligand from its acid", "definition": "[the surface with 2 Cl on its Al atom and 2 F fewer] + HCl → [the surface with 3 Cl on its Al atom and 3 F fewer] + HF", "eV": {"r²SCAN+rVV10": 1.03, "HSE06-D3(BJ)": 0.86, "rev-vdW-DF2": 0.96, "RPBE": 1.1, "ωB97M-V": 0.96}, "agreement": "The 4 methods with dispersion agree on the sign, and span 0.17 eV, or 17% of r²SCAN+rVV10's value. RPBE, without dispersion, has the same sign as r²SCAN+rVV10."}, {"quantity": "energy for the atom to leave with its ligands", "definition": "[the surface with 3 Cl on its Al atom and 3 F fewer] → [the surface without its Al atom and 3 F] + AlCl₃", "eV": {"r²SCAN+rVV10": 2.86, "HSE06-D3(BJ)": 2.62, "rev-vdW-DF2": 2.23, "RPBE": 0.39, "ωB97M-V": 2.75}, "agreement": "The 4 methods with dispersion agree on the sign, and span 0.63 eV, or 22% of r²SCAN+rVV10's value. RPBE, without dispersion, has the same sign as r²SCAN+rVV10."}, {"quantity": "energy for the atom to leave as its plain halide", "definition": "[the starting surface] → [the surface without its Al atom and 3 F] + AlF₃", "eV": {"r²SCAN+rVV10": 4.28, "HSE06-D3(BJ)": 3.91, "rev-vdW-DF2": 3.52, "RPBE": 2.24, "ωB97M-V": 4.06}, "agreement": "The 4 methods with dispersion agree on the sign, and span 0.76 eV, or 18% of r²SCAN+rVV10's value. RPBE, without dispersion, has the same sign as r²SCAN+rVV10."}, {"quantity": "energy of the whole removal from this site", "definition": "[the starting surface] + 3 HCl → [the surface without its Al atom and 3 F] + AlCl₃ + 3 HF", "eV": {"r²SCAN+rVV10": 4.95, "HSE06-D3(BJ)": 4.38, "rev-vdW-DF2": 4.24, "RPBE": 2.85, "ωB97M-V": 4.71}, "agreement": "The 4 methods with dispersion agree on the sign, and span 0.71 eV, or 14% of r²SCAN+rVV10's value. RPBE, without dispersion, has the same sign as r²SCAN+rVV10."}, {"quantity": "energy of the vacancy's healing", "definition": "[the surface without its Al atom and 3 F] → [the surface without its Al atom and 3 F, with its other metal atoms free to change sites]", "eV": {"HSE06-D3(BJ)": -0.85, "rev-vdW-DF2": -0.84, "RPBE": -0.67, "ωB97M-V": -0.92}}, {"quantity": "energy of the whole removal from the bulk crystal", "definition": "[one Al atom's share of the bulk crystal] + 3 HCl → AlCl₃ + 3 HF", "eV": {"r²SCAN+rVV10": 4.1, "HSE06-D3(BJ)": 3.6, "rev-vdW-DF2": 3.55, "RPBE": 2.43, "ωB97M-V": 3.91}, "agreement": "The 4 methods with dispersion agree on the sign, and span 0.55 eV, or 13% of r²SCAN+rVV10's value. RPBE, without dispersion, has the same sign as r²SCAN+rVV10."}, {"quantity": "dimerisation energy of the product", "definition": "2 AlCl₃ → (AlCl₃)₂", "eV": {"r²SCAN+rVV10": -1.44, "HSE06-D3(BJ)": -1.43, "rev-vdW-DF2": -1.26, "RPBE": -0.91, "ωB97M-V": -1.37}, "agreement": "The 4 methods with dispersion agree on the sign, and span 0.18 eV, or 12% of r²SCAN+rVV10's value. RPBE, without dispersion, has the same sign as r²SCAN+rVV10."}, {"quantity": "energy to take up the last ligand from another reagent", "definition": "[the surface with 2 Cl on its Al atom and 2 F fewer] + SiCl₄ → [the surface with 3 Cl on its Al atom and 3 F fewer] + SiFCl₃", "eV": {"r²SCAN+rVV10": 0.49, "HSE06-D3(BJ)": 0.42, "rev-vdW-DF2": 0.48, "RPBE": 0.64, "ωB97M-V": 0.44}, "agreement": "The 4 methods with dispersion agree on the sign, and span 0.07 eV, or 14% of r²SCAN+rVV10's value. RPBE, without dispersion, has the same sign as r²SCAN+rVV10."}, {"quantity": "energy of the whole removal from this site by that reagent", "definition": "[the starting surface] + 3 SiCl₄ → [the surface without its Al atom and 3 F] + AlCl₃ + 3 SiFCl₃", "eV": {"r²SCAN+rVV10": 3.32, "HSE06-D3(BJ)": 3.07, "rev-vdW-DF2": 2.8, "RPBE": 1.47, "ωB97M-V": 3.15}, "agreement": "The 4 methods with dispersion agree on the sign, and span 0.52 eV, or 16% of r²SCAN+rVV10's value. RPBE, without dispersion, has the same sign as r²SCAN+rVV10."}], "notes": ["In the search for the surface with 2 Cl on its Al atom and 2 F fewer, the learned potential met a form 0.60 eV below its own lowest, in which a ligand was no longer bonded to the reacting atom, and which DFT didn't calculate. That form was passed over, so the state may be metastable.", "In the search for the surface with 3 Cl on its Al atom and 3 F fewer, the learned potential met a form 0.79 eV below its own lowest, in which a ligand was no longer bonded to the reacting atom, and which DFT didn't calculate. That form was passed over, so the state may be metastable.", "The energies of leaving and removal are to the vacancy at the atom's own site. Adding the energy of healing gives them once its neighbours have moved."], "states": {"about": "All of these are r²SCAN+rVV10's, unless a key names another method. An atom's number is its place in the cell, and a bonded neighbour is any atom within about 1.3 times the sum of the covalent radii. A slab's gap and edges are those of the whole thin slab at its k-points, surface states and underside included, so they aren't the material's own. Where a molecule has no bound empty level, its LUMO is a state of its box. The dipole is the whole cell's, and is positive where its positive end is on top. Numbers differ from state to state. Positions are those of the reacting atom, its ligands and their bonded neighbours, or of the atoms around a vacancy, with the vacuum along +z.", "each": [{"state": "the starting surface", "formula": "Al₃₂F₉₆", "bonded_neighbours_Å": {"Al32": "F117 1.64, F90 1.76, F87 1.79, F86 1.81, F102 1.83"}, "bonds_that_tie_it_to_the_surface_Å": {"Al32": [1.76, 1.79, 1.81, 1.83]}, "bader_charges_e": {"Al32": 2.65}, "gap_eV": {"r²SCAN+rVV10": 7.12, "HSE06-D3(BJ)": 8.54}, "band_edges_from_the_vacuum_eV": {"r²SCAN+rVV10": {"highest_filled": -10.54, "lowest_empty": -3.43}, "HSE06-D3(BJ)": {"highest_filled": -11.74, "lowest_empty": -3.2}}, "dipole_e_Å": 0.0, "positions_Å": "Al32 2.21 5.83 14.37; F86 1.20 7.26 14.83; F87 0.74 5.15 13.60; F90 2.78 6.72 12.96; F102 3.07 4.34 13.75; F117 3.17 5.92 15.69"}, {"state": "the surface with 2 Cl on its Al atom and 2 F fewer", "formula": "Al₃₂Cl₂F₉₄", "other_starts_relaxed_by_dft_lie_higher_by_eV": [0.0, 0.13, 0.29], "bonded_neighbours_Å": {"Al32": "F89 1.76, F86 1.79, F115 1.79, Cl128 2.19, Cl127 2.26"}, "bonds_that_tie_it_to_the_surface_Å": {"Al32": [1.76, 1.79, 1.79]}, "ligands'_bonds_to_metal_atoms_Å": ["Cl: Cl127–Al30 2.38, Cl127–Al32 2.26", "Cl: Cl128–Al24 2.64, Cl128–Al32 2.19"], "rise_from_its_starting_place_Å": -0.05, "bader_charges_e": {"Al32": 2.58, "Cl127": -0.81, "Cl128": -0.79, "sum over the ligands": -1.6}, "gap_eV": {"r²SCAN+rVV10": 6.47, "HSE06-D3(BJ)": 7.43}, "dipole_e_Å": 0.27}, {"state": "the surface with 3 Cl on its Al atom and 3 F fewer", "formula": "Al₃₂Cl₃F₉₃", "other_starts_relaxed_by_dft_lie_higher_by_eV": [0.27, 0.38, 0.41], "bonded_neighbours_Å": {"Al32": "F88 1.77, F114 1.82, Cl128 2.12, Cl127 2.23, Cl126 2.34"}, "bonds_that_tie_it_to_the_surface_Å": {"Al32": [1.77, 1.82]}, "ligands'_bonds_to_metal_atoms_Å": ["Cl: Cl126–Al30 2.30, Cl126–Al32 2.34", "Cl: Cl127–Al16 2.37, Cl127–Al32 2.23", "Cl: Cl128–Al32 2.12"], "rise_from_its_starting_place_Å": 0.21, "bader_charges_e": {"Al32": 2.55, "Cl126": -0.81, "Cl127": -0.81, "Cl128": -0.79, "sum over the ligands": -2.41}, "gap_eV": {"r²SCAN+rVV10": 6.11, "HSE06-D3(BJ)": 7.02}, "band_edges_from_the_vacuum_eV": {"r²SCAN+rVV10": {"highest_filled": -9.37, "lowest_empty": -3.27}, "HSE06-D3(BJ)": {"highest_filled": -10.06, "lowest_empty": -3.04}}, "dipole_e_Å": 0.12, "positions_Å": "Al16 0.11 4.32 12.06; Al30 0.15 8.79 14.38; Al32 2.58 5.83 14.57; F88 2.81 6.75 13.08; F114 3.11 4.34 13.67; Cl126 1.68 7.69 15.69; Cl127 0.49 5.13 14.26; Cl128 4.25 5.70 15.88"}, {"state": "HCl", "formula": "HCl", "bonded_neighbours_Å": {"H1": "Cl2 1.28"}, "bader_charges_e": {"H1": 0.29, "Cl2": -0.29}}, {"state": "HF", "formula": "HF", "bonded_neighbours_Å": {"H1": "F2 0.92"}, "bader_charges_e": {"H1": 0.72, "F2": -0.72}}, {"state": "the surface without its Al atom and 3 F", "formula": "Al₃₁F₉₃", "other_starts_relaxed_by_dft_lie_higher_by_eV": [0.06, 0.1, 0.26, 0.53], "bonded_neighbours_Å": {"F113": "Al21 1.68", "F85": "Al16 1.67", "Al21": "F113 1.68, F88 1.82, F90 1.83, F87 1.83, F101 1.85, F89 1.87", "Al30": "F112 1.61, F73 1.71, F83 1.71, F108 1.75", "Al24": "F116 1.61, F106 1.71, F98 1.71, F104 1.71"}, "gap_eV": {"r²SCAN+rVV10": 6.67, "HSE06-D3(BJ)": 8.06}, "dipole_e_Å": 0.44, "positions_Å": "Al21 15.94 7.26 12.10; Al24 15.96 2.72 14.42; Al30 12.26 8.63 14.19; F85 12.39 5.20 13.55; F113 14.55 6.82 12.94"}, {"state": "AlCl₃", "formula": "AlCl₃", "bonded_neighbours_Å": {"Al1": "Cl3 2.07, Cl2 2.07, Cl4 2.07"}, "bader_charges_e": {"Al1": 2.44, "Cl2": -0.81, "Cl3": -0.81, "Cl4": -0.81}, "homo_lumo_gap_eV": {"r²SCAN+rVV10": 6.52, "HSE06-D3(BJ)": 7.15}, "positions_Å": "Al1 7.82 7.93 7.70; Cl2 9.74 7.46 7.12; Cl3 6.27 7.79 6.35; Cl4 7.44 8.53 9.64"}, {"state": "AlF₃", "formula": "AlF₃", "bonded_neighbours_Å": {"Al1": "F4 1.63, F3 1.63, F2 1.63"}, "bader_charges_e": {"Al1": 2.6, "F4": -0.87}}, {"state": "the surface without its Al atom and 3 F, with its other metal atoms free to change sites", "formula": "Al₃₁F₉₃", "other_starts_relaxed_by_dft_lie_higher_by_eV": [0.0, 0.1], "bonded_neighbours_Å": {"F88": "Al30 1.76, Al21 1.79", "F85": "Al16 1.80, Al30 1.84", "Al30": "F113 1.63, F88 1.76, F73 1.78, F85 1.84, F83 1.87", "F100": "Al24 1.64", "Al27": "F111 1.62, F108 1.68, F109 1.72, F107 1.72"}, "gap_eV": {"r²SCAN+rVV10": 6.77, "HSE06-D3(BJ)": 8.18}, "dipole_e_Å": 0.13}, {"state": "(AlCl₃)₂", "formula": "Al₂Cl₆", "other_starts_relaxed_by_dft_lie_higher_by_eV": [0.0], "bonded_neighbours_Å": {"Al1": "Cl3 2.07, Cl2 2.07, Cl4 2.26, Cl7 2.26", "Al5": "Cl8 2.07, Cl6 2.07, Cl7 2.26, Cl4 2.26"}, "bader_charges_e": {"Al1": 2.47, "Al5": 2.47, "Cl8": -0.81}}, {"state": "SiCl₄", "formula": "SiCl₄", "bonded_neighbours_Å": {"Si1": "Cl3 2.02, Cl2 2.02, Cl5 2.02, Cl4 2.02"}, "bader_charges_e": {"Si1": 3.03, "Cl5": -0.76}}, {"state": "SiFCl₃", "formula": "SiCl₃F", "bonded_neighbours_Å": {"Si1": "F2 1.57, Cl3 2.01, Cl4 2.01, Cl5 2.01"}, "bader_charges_e": {"Si1": 3.14, "F2": -0.86, "Cl5": -0.76}}]}, "run_times": ["r²SCAN+rVV10 relaxation in our DFT code, with the learned potential PET-MAD choosing the steps, 17 runs (124 to 128 atoms): 43 to 155 s each on 16 vCPUs (AMD EPYC, Intel Xeon).", "r²SCAN+rVV10 single point in our DFT code, with a search for lower electronic states, 17 runs (124 to 128 atoms): 49 to 173 s each on 16 vCPUs (AMD EPYC, Intel Xeon).", "search for low forms with the learned potential PET-MAD and D3(BJ), 9 runs (124 to 128 atoms): 925 to 3,736 s each on 16 vCPUs (AMD EPYC, Intel Xeon).", "search for low forms with the learned potential PET-MAD and D3(BJ) (128 atoms): 2,065 s on 32 vCPUs (Intel Xeon).", "rev-vdW-DF2 single point in our DFT code, with a search for lower electronic states, 5 runs (124 to 128 atoms): 34 to 66 s each on 16 vCPUs (AMD EPYC, Intel Xeon).", "RPBE single point in our DFT code, with a search for lower electronic states, 5 runs (124 to 128 atoms): 24 to 78 s each on 16 vCPUs (AMD EPYC, Intel Xeon).", "HSE06-D3(BJ) single point in our DFT code, with a search for lower electronic states, 3 runs (124 to 128 atoms): 11 s each on one H200.", "ωB97M-V single point in our DFT code, with a search for lower electronic states, 3 runs (124 to 128 atoms): 23 to 42 s each on one H200.", "HSE06-D3(BJ) single point in our DFT code, with a search for lower electronic states, 2 runs (128 atoms): 228 to 284 s each on 16 vCPUs (AMD EPYC, Intel Xeon).", "ωB97M-V single point in our DFT code, with a search for lower electronic states, 2 runs (128 atoms): 524 to 709 s each on 16 vCPUs (AMD EPYC, AMD EPYC 9R45).", "search for a molecule's low forms with the learned potential OrbMol-v2, 7 runs (2 to 7 atoms): 9 to 23 s each on 8 vCPUs (AMD EPYC).", "r²SCAN+rVV10 relaxation of a molecule in our DFT code, with the learned potential OrbMol-v2 choosing the steps, 8 runs (2 to 8 atoms): 12 to 18 s each on 16 vCPUs (AMD EPYC).", "r²SCAN+rVV10 single point of a molecule in our DFT code, with a search for lower electronic states, 8 runs (2 to 8 atoms): 29 to 50 s each on 8 vCPUs (AMD EPYC).", "rev-vdW-DF2 single point of a molecule in our DFT code, with a search for lower electronic states, 7 runs (2 to 8 atoms): 18 to 28 s each on 8 vCPUs (AMD EPYC).", "RPBE single point of a molecule in our DFT code, with a search for lower electronic states, 7 runs (2 to 8 atoms): 9 to 16 s each on 8 vCPUs (AMD EPYC).", "HSE06-D3(BJ) single point of a molecule in our DFT code, with a search for lower electronic states, 6 runs (2 to 5 atoms): 17 to 28 s each on 8 vCPUs (AMD EPYC).", "ωB97M-V single point of a molecule in our DFT code, with a search for lower electronic states, 6 runs (2 to 5 atoms): 54 to 99 s each on 8 vCPUs (AMD EPYC).", "HSE06-D3(BJ) single point of a molecule in our DFT code, with a search for lower electronic states (8 atoms): 11 s on one H200.", "ωB97M-V single point of a molecule in our DFT code, with a search for lower electronic states (8 atoms): 18 s on one H200.", "r²SCAN+rVV10 single point of the bulk crystal in our DFT code, with a search for lower electronic states (8 atoms): 4 s on 16 vCPUs (AMD EPYC).", "rev-vdW-DF2 single point of the bulk crystal in our DFT code, with a search for lower electronic states (8 atoms): 4 s on 16 vCPUs (AMD EPYC).", "RPBE single point of the bulk crystal in our DFT code, with a search for lower electronic states (8 atoms): 3 s on 16 vCPUs (AMD EPYC).", "HSE06-D3(BJ) single point of the bulk crystal in our DFT code, with a search for lower electronic states (8 atoms): 42 s on 16 vCPUs (AMD EPYC).", "ωB97M-V single point of the bulk crystal in our DFT code, with a search for lower electronic states (8 atoms): 23 s on one H200."]}